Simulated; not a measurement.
{"formula": "K2CoSiO4", "space_group": "Pca2_1", "property": "relaxed structure and formation energy", "method": {"name": "r²SCAN+U (U = 2.3 eV on Co)", "program": "dft", "known_error": "On oxides and halides with a U in our tests, it missed measured formation enthalpies by 0.03 eV per atom and volumes by 1% on average. Its competing phases and elements may have used any of our builds. Put on one zero, their energies agreed within 0.13 meV per atom in nine of ten, but about one magnetic run in fifty ended in another state."}, "notes": ["A learned potential took the relaxation's first steps, and DFT finished it. No distortion of lower symmetry was looked for, except any that an order of spins or orbitals brings, so the crystal may be unstable against one.", "The hull is built from a list of measured and predicted phases of these elements, in the same method. Most of those were relaxed by a learned potential and then loosely by DFT, which in a few left the potential's cell as it was.", "The energies of the metals with a U, and of O₂, F₂ and Cl₂, each have a shift that is fitted to measured formation enthalpies.", "A label such as K1 counts that element's sites, in the structure's order.", "The formation energy is relative to bcc K, Co's fitted energy, diamond Si and O₂'s fitted energy.", "Our list of phases has no other structure of this formula, so none was compared.", "In our tests on oxides, the gap in r²SCAN with a U missed measured ones by 0.5 eV on average, and was about as often too wide as too narrow.", "r²SCAN+U can choose the wrong magnetic order, or give one to a crystal that really has none."], "caution": "Some of these results are doubtful; see the notes after them.", "values": {"formation_energy_eV_per_atom": -2.289, "energy_above_hull_meV_per_atom": 0, "band_gap_eV": 3.6, "gap_is_direct": true, "least_direct_gap_eV": 3.6, "density_g_per_cm3": 3.29, "volume_Å3_per_atom": 14.47, "magnetic_order": "antiferromagnetic", "kind_of_order_is_decided_in_this_method": false, "net_moment_μB_per_formula_unit": 0.0, "dimensions_of_bonding": 3, "is_polar": true, "nearest_neighbours_Å": {"Si–O": 1.63, "Co–O": 1.96, "K–O": 2.61}, "neighbours": {"K1": "6 O at 2.61 to 3.19 Å and 1 Si at 3.11 Å [2 more O at 3.30 to 3.38 Å]", "K2": "7 O at 2.66 to 3.28 Å, 1 Co at 3.15 Å and 4 K at 3.28 to 3.40 Å [1 more O at 3.47 Å]", "K3": "8 O at 2.78 to 3.16 Å [1 more O at 3.61 Å]", "K4": "8 O at 2.69 to 3.26 Å and 1 Si at 3.19 Å [1 more O at 3.43 Å]", "Co1 and Co2": "4 O at 1.96 to 1.99 Å [CoO₄ tetrahedron, angles 106 to 117°]", "Si1 and Si2": "4 O at 1.63 to 1.64 Å [SiO₄ tetrahedron]", "O1, O2, O5, O6 and O8": "1 Si at 1.63 to 1.64 Å, 1 Co at 1.96 to 1.97 Å (Si–O–Co 133 to 143°) and 4 K at 2.61 to 3.28 Å", "O3 and O4": "1 Si at 1.64 Å, 1 Co at 1.97 to 1.99 Å (Si–O–Co 132 to 135°) and 3 K at 2.63 to 2.82 Å", "O7": "1 Si at 1.64 Å, 1 Co at 1.97 Å (Si–O–Co 138°) and 3 K (1 at 2.63, 1 at 2.98 and 1 at 3.06 Å)"}, "shortest_distances_of_other_pairs_Å": {"Co–Si": 3.3}, "lowest_mixture_of_other_formulas": [{"formula": "K2SiO3", "space_group": "Cmce", "share_of_atoms": 0.75, "formation_energy_eV_per_atom": -2.612, "structure_is_by_analogy": true}, {"formula": "CoO", "space_group": "P6_3mc", "share_of_atoms": 0.25, "formation_energy_eV_per_atom": -1.233, "structure_is_from": "the Materials Project"}], "energy_above_that_mixture_meV_per_atom": -22}, "structure": {"cell": {"a": 10.876, "b": 5.418, "c": 15.719}, "sites": [["K", "4a", 0.0151, 0.0061, 0], ["K", "4a", 0.0161, 0.504, 0.3761], ["K", "4a", 0.2341, 0.0612, 0.6242], ["K", "4a", 0.2387, 0.5565, 0.756], ["Co", "4a", 0.0096, 0.0078, 0.2494], ["Co", "4a", 0.2408, 0.5425, 0.5023], ["Si", "4a", 0.0076, 0.5094, 0.1271], ["Si", "4a", 0.2345, 0.0372, 0.8732], ["O", "4a", 0.0118, 0.784, 0.6482], ["O", "4a", 0.0269, 0.3325, 0.7129], ["O", "4a", 0.0818, 0.4175, 0.5471], ["O", "4a", 0.1044, 0.9116, 0.8428], ["O", "4a", 0.1504, 0.5728, 0.1011], ["O", "4a", 0.1773, 0.0723, 0.2899], ["O", "4a", 0.2025, 0.8552, 0.4441], ["O", "4a", 0.2045, 0.3066, 0.9152]], "relaxed_in": "r²SCAN+U (U = 2.3 eV on Co)", "before_relaxation": {"source": "a calculated one from the Materials Project", "space_group": "Pca2_1", "cell": {"a": 11.038, "b": 5.502, "c": 15.865}, "sites": [["K", "4a", 0.0126, 0.0066, 0], ["K", "4a", 0.0135, 0.5034, 0.3767], ["K", "4a", 0.2343, 0.0574, 0.625], ["K", "4a", 0.2382, 0.5515, 0.7561], ["Co", "4a", 0.0099, 0.008, 0.2497], ["Co", "4a", 0.2407, 0.5381, 0.5028], ["Si", "4a", 0.0081, 0.5091, 0.1275], ["Si", "4a", 0.2352, 0.0327, 0.8737], ["O", "4a", 0.0118, 0.7825, 0.6494], ["O", "4a", 0.0252, 0.3299, 0.7129], ["O", "4a", 0.0817, 0.4182, 0.5477], ["O", "4a", 0.1055, 0.9116, 0.8416], ["O", "4a", 0.1506, 0.5689, 0.1009], ["O", "4a", 0.1755, 0.074, 0.2913], ["O", "4a", 0.2023, 0.8449, 0.4428], ["O", "4a", 0.2046, 0.2974, 0.9182]]}}, "notes_on_the_results": {"notes": ["The lowest orders that were compared lie within 1 meV per magnetic atom of each other, so in this method the crystal would order only below about 10 K, if at all, unless other pairs of spins couple more strongly.", "Through its 4 O, each Co shares corners with 4 Si. Through its 4 O, each Si shares corners with 4 Co. That count leaves out K.", "The K₂SiO₃ in the mixture lies 5 meV per atom below a measured form, which is in space group P2_1/c (COD 1530995).", "The CoO in the mixture lies 4 meV per atom below its usual form, which is in space group Fm-3m (COD 1533087).", "The relaxed crystal is itself among the listed phases, one from the Materials Project, and the Materials Project or the COD lists a sample in its space group.", "The magnetic order is undecided, since the lowest states are too close to rank with confidence.", "Occupations of the d shells' natural orbitals, out of 1 for each spin, with U = 2.3 eV on Co: Co1, majority 1.00 × 2, 0.99 × 3 and minority 1.00, 0.99, 0.11, 0.09 × 2; Co2, majority 1.00 × 2, 0.99 × 3 and minority 1.00 × 2, 0.10 × 2, 0.09.", "The electrons with a U may settle in several states, and this is the lowest that a search found in this cell.", "The band gap is direct, at Γ. The valence bands are as high at the zone-boundary point k = (0, 0.5, 0), to within 0.01 eV. Here k is in the reciprocal axes of the conventional cell."]}, "run_times": {"relaxation_and_ground_state": ["The learned potential PET-OMat, first guess at the structure, which DFT may not use (64 atoms): 11 s on 4 vCPUs (Intel Xeon).", "r²SCAN+U single point, 54 runs: from 21 s (64 atoms, 12 k-points, spin-polarised, light settings) to 1.8 min (64 atoms, 48 k-points, spin-polarised) on 16 vCPUs, summing to 40 min.", "r²SCAN+U search for the lowest filling of the orbitals, 2 runs (64 atoms, 4 k-points, spin-polarised, light settings): 47 s to 3.2 min each on 16 vCPUs (AMD EPYC).", "r²SCAN+U relaxation (64 atoms, 12 k-points, spin-polarised, 5 steps): 67 s on 16 vCPUs (AMD EPYC).", "r²SCAN+U single point with band energies, 2 runs (64 atoms, 48 k-points, spin-polarised): 2.2 min (bands at 19 k-points) and 3.6 min (bands at 45 k-points) on 16 vCPUs.", "Together these used 14 vCPU-hours."]}}